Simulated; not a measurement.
{"step": "AlH(N(CH3)3)* → Al(N(CH3)3)* + H*", "face": "NiAl(110)", "about": "Part of a network of reactions for the thermal atomic layer deposition of NiAl on itself. The slab was cut from the crystal at rev-vdW-DF2's lattice (a = 2.881 Å), and is 6.2 Å thick, with its lowest 50% of atoms held and Al and Ni outermost. In rev-vdW-DF2 it had the lowest surface energy of 8 endings of 5 low-index faces that aren't polar, each in its smallest cell, at chemical potentials midway between those of the film's equilibria with its two neighbouring solids. In rev-vdW-DF2's tests of this slab with Cl, CO and an adatom, a finer k-mesh than the energies' moved an energy of adsorption by up to 0.02 eV (1.2%), a wider cell (where the site was the same) by 0.01 eV (1.1%), and more held layers by 0.04 eV (2.9%), where the percentages are of those energies' mean size.", "method": "Plane-wave PAW DFT in our DFT code. rev-vdW-DF2 made the structures and vibrations, from starts that learned potentials proposed, and r²SCAN+rVV10, optB88-vdW and RPBE are single points on those structures. optB88-vdW is close kin to rev-vdW-DF2, so their agreement shows little, and RPBE has no dispersion, so it binds large fragments too weakly. A star marks what is adsorbed. Each fragment is alone in its cell on a clean face, where a film that grows is crowded and rough. Energies are electronic, with no zero-point energy unless they say so. The slab is Al32Ni32, with its lowest 32 atoms held, in a cell of 0.94 nm² by 25 Å, with a dipole correction. Its k-mesh is 2×2 shifted for structures and 3×3 for energies, which are extrapolated from a Gaussian smearing of 0.2 eV. Each energy had a search for lower electronic states. rev-vdW-DF2's also tested for a magnet, and the other methods have spin only where it found one. Wavenumbers are with the slab held still, so by the reduced mass the stretch of a bond to one of its atoms is too low, by up to about half where that atom is much the lighter. Reactants and products are each at their lowest found, and apart, from runs that aren't among those timed here. Atoms count as bonded within 1.22 times the sum of their covalent radii plus 0.1 Å, and hollows of different stacking aren't told apart.", "search": "The learned potential PET-MAD began 18 scans and 40 guesses with the bonds half made, and refined the lowest, which it also tried at 24 other places. Another learned potential climbed from 32 copies of the lowest tops. DFT tried 2 of the lowest paths, and a lower one may exist. Moves between sites and conformers are taken to be faster than the step. One calculator jumped between all these structures, which is the likely cause of any warning on its trajectory's energy.", "known_errors": ["Against 15 barriers of small molecules on Ru, Rh, Ir and NiAl, derived from measurements (three are those of functionals that match molecular beams, one of them RPBE), the mean absolute error was 0.41 eV (46% of the mean size) in rev-vdW-DF2, 0.50 (55%) in r²SCAN+rVV10, 0.35 (39%) in optB88-vdW and 0.16 (18%) in RPBE. On average rev-vdW-DF2 put the 7 from the gas 0.56 eV (77%) too low, the 5 splittings on the surface 0.29 eV (31%) too low and the 3 recombinations 0.28 eV (22%) too high. In rev-vdW-DF2, 29 differences between them of over 0.2 eV (0.87 on average) were 58% off, and 86% had the right sign. So rev-vdW-DF2 missed our pass mark (0.2 eV and 25%, with differences under 50% off and 85% right in sign). RPBE met it. Trends between faces are barely tested. No measured case had a halogen, a precursor or a large ligand, or was on Mo or a silicide.", "In all 26 whole reactions that were checked against tabulated enthalpies (of metal halides, carbonyls and RuO₄), all four methods put the way from the gaseous precursor to the film too far uphill, by a mean 1.6 to 1.9 eV a molecule (47% to 57% of the mean size). Their spread doesn't show this error, and how it's shared among the steps is unknown.", "A random 162 steps were searched again on PET-MAD alone, about three times as hard and from another seed. In rev-vdW-DF2 its top was over 0.1 eV lower (about 14% of a typical barrier) in 24, and that much higher in 11. Only 10 of the lower ones were converged saddles that lead to the products, and those were at most 0.5 eV lower.", "As a test of the program alone, VASP made r²SCAN+rVV10 single points on the same structures for 1099 steps of smaller fragments without spin. Its barriers differed from our DFT code's by a mean 0.004 eV (0.6% of their mean size), and by at most 0.03."], "outcome": "The top is a saddle that was converged on DFT's forces, with a negative curvature along its mode. DFT relaxations from its two sides gave the structures before and after it. Those could stop at 0.05 eV/Å, so either may be a shelf and no true minimum.", "top_above_the_reactants_eV": {"rev-vdW-DF2": 0.24, "r²SCAN+rVV10": 0.13, "optB88-vdW": 0.31, "RPBE": 0.29, "range": "0.18 eV, 74% of their mean size (0.18 eV without RPBE)"}, "reaction_energy_eV": {"rev-vdW-DF2": -0.01, "r²SCAN+rVV10": -0.16, "optB88-vdW": 0.09, "RPBE": 0.01, "range": "0.25 eV, of values near zero (0.25 eV without RPBE)", "signs": "differ"}, "rates": {"about": "By transition-state theory, at kT/h over the highest in free energy of the top and the two sides, with no tunnelling, diffusion or count of equivalent paths. Where two fragments meet, a constant is per site, and is to be multiplied by both coverages. The adsorbate's atoms vibrate harmonically on a rigid slab, with imaginary modes and those under 50 cm⁻¹ raised to that, which understates the entropy of what is loosely bound.", "°C": [200, 300, 400], "forward": {"rev-vdW-DF2_zero_point_change_to_the_top_eV": -0.05, "rev-vdW-DF2_prefactor_over_the_top_at_300_°C_per_s": "9.6e+12", "log10_rate_constant_per_s": {"rev-vdW-DF2": [10.9, 11.3, 11.6], "r²SCAN+rVV10": [12.0, 12.2, 12.4], "optB88-vdW": [10.1, 10.6, 11.0], "RPBE": [10.3, 10.8, 11.2], "range": [1.9, 1.6, 1.4], "range_without_RPBE": [1.9, 1.6, 1.4]}}, "backward": {"rev-vdW-DF2_zero_point_change_to_the_top_eV": -0.03, "rev-vdW-DF2_prefactor_over_the_top_at_300_°C_per_s": "1.2e+13", "log10_rate_constant_per_s": {"rev-vdW-DF2": [10.7, 11.2, 11.5], "r²SCAN+rVV10": [10.2, 10.8, 11.2], "optB88-vdW": [10.9, 11.4, 11.7], "RPBE": [10.4, 10.9, 11.3], "range": [0.7, 0.6, 0.5], "range_without_RPBE": [0.7, 0.6, 0.5]}}}, "in_rev-vdW-DF2": {"apart": {"AlH(N(CH3)3)*": "Al to 2 Al and 2 Ni", "Al(N(CH3)3)*": "Al to 2 Al and 2 Ni", "H*": "H to 1 Al and 2 Ni"}, "along_the_path": {"before": {"eV_against_the_top_on_the_structures_mesh": -0.15, "parting_Al1–H15_Å": 1.83, "bonded": "Al to 2 Al and 2 Ni; H to 1 Ni"}, "top": {"eV_against_the_top_on_the_structures_mesh": 0.0, "parting_Al1–H15_Å": 2.52, "bonded": "Al to 2 Al and 2 Ni; H to 1 Ni"}, "after": {"eV_against_the_top_on_the_structures_mesh": -0.15, "parting_Al1–H15_Å": 3.16, "bonded": "Al to 2 Al and 2 Ni; H to 2 Ni"}}, "at_the_top": {"bonds_to_the_slab_Å": {"Al1–Ni(s)": [2.29, 2.31], "Al1–Al(s)": [2.62, 2.65], "H15–Ni(s)": [1.53]}, "own_bonds_Å": {"Al1–N6": 2.03, "C2–N6": 1.49, "N6–C7": 1.49, "N6–C11": 1.49}, "bader_charge_e": 0.57, "bader_charges_e": {"Al1": 0.93, "C2": 0.28, "N6": -1.16, "C7": 0.28, "C11": 0.27}, "work_function_eV": {"clean": 4.89, "with_it": 2.56}, "d_band_centre_of_the_bonded_atoms_when_clean_eV": -1.53, "largest_move_of_a_slab_atom_Å": 0.3, "wavenumbers_cm-1": "422i 30 46 51 135 148 161 232 235 263 280 283 294 382 405 408 520 792 976 977 1035 1080 1081 1217 1225 1226 1392 1392 1422 1428 1430 1432 1450 1451 1460 1700 2922 2924 2929 3011 3011 3014 3039 3041 3042", "structure_Å": "Al1 0.00 0.00 1.54; C2 -0.13 1.43 4.05; H3 -1.14 1.71 3.72; H4 -0.07 1.46 5.15; H5 0.59 2.13 3.60; N6 0.17 0.05 3.57; C7 -0.81 -0.92 4.14; H8 -0.60 -1.92 3.74; H9 -0.74 -0.92 5.24; H10 -1.82 -0.63 3.83; C11 1.55 -0.33 3.95; H12 2.26 0.38 3.51; H13 1.77 -1.34 3.56; H14 1.65 -0.33 5.05; H15 1.78 1.76 1.26; Al(s) -1.70 1.25 -0.02; Al(s) 1.74 -1.21 -0.05; Ni(s) 1.00 1.40 0.00; Ni(s) -0.90 -1.29 -0.12"}}, "run_times": ["a search for a fragment's poses with the learned potential PET-MAD (79 atoms): 429 s on 16 vCPUs (AMD EPYC).", "a search for a step's saddles with the learned potential PET-MAD (79 atoms): 398 s on 16 vCPUs (AMD EPYC).", "rev-vdW-DF2 search for a saddle and its ends in our DFT code, with the learned potential PET-MAD choosing the steps (79 atoms): 333 s on 16 vCPUs (AMD EPYC).", "rev-vdW-DF2 relaxation of a slab in our DFT code (64 atoms): 23 s on 16 vCPUs (AMD EPYC).", "rev-vdW-DF2 single point on a slab in our DFT code, with a search for lower electronic states, 3 runs (64 to 79 atoms): 12 to 222 s each on 16 vCPUs (AMD EPYC).", "r²SCAN+rVV10 single point on a slab in our DFT code, with a search for lower electronic states, 2 runs (64 to 79 atoms): 68 to 137 s each on 16 vCPUs (AMD EPYC).", "optB88-vdW single point on a slab in our DFT code, with a search for lower electronic states, 2 runs (64 to 79 atoms): 25 to 49 s each on 16 vCPUs (AMD EPYC).", "RPBE single point on a slab in our DFT code, with a search for lower electronic states, 2 runs (64 to 79 atoms): 17 to 25 s each on 16 vCPUs (AMD EPYC).", "searches for saddles and their ends with a learned potential, and not DFT (79 atoms): 6 s on one shared H100.", "rev-vdW-DF2 force constants of an adsorbate by finite differences in our DFT code, 3 runs (79 atoms): 326 to 388 s each on 16 vCPUs (AMD EPYC)."]}